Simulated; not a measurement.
{"formula": "CaZnSbF", "space_group": "P4/nmm", "property": "surface energy and band edges", "of": {"face": "(1 0 1)", "termination": "Ca, with ZnF at 0.49 Å beneath it as cut"}, "method": {"name": "r²SCAN on a slab, with HSE06 for the band edges that are marked so", "program": "dft", "known_error": "In our tests on ten faces, ionisation energies were on average 0.4 eV off in HSE06 and 0.8 in r²SCAN, and up to 1.1 and 1.7 too low (MgO), and seven faces' affinities 0.3 and 0.4 eV off on average, and up to 0.9 and 1.2; the surface energy is untested."}, "notes": ["The band edges are the crystal's own, and leave out the face's states in the gap.", "The cut breaks 9.5 Ca–Sb (3.39 Å), 4.8 Ca–F (2.39 Å) and 4.8 Zn–Sb (2.71 Å) bonds per nm², besides 4.8 Zn–Zn (2.94 Å) contacts, for the two new faces together.", "The slab is bare and stoichiometric. A learned potential (PET-OMat) chose its cut and starting positions, from which r²SCAN relaxed it, with its middle held. A reconstruction may have been missed.", "The remaining notes are on the crystal's structure and ground state.", "With spin–orbit coupling a gap in r²SCAN is usually too narrow, so it needn't be nearer the real one than the gap without."], "caution": "The crystal's structure or ground state is in some doubt; see the notes after the results.", "structure": {"origin_choice": 2, "cell": {"a": 4.162, "c": 9.204}, "sites": [["Ca", "2c", 0.25, 0.25, 0.3717], ["Zn", "2a", 0.75, 0.25, 0], ["Sb", "2c", 0.25, 0.25, 0.812], ["F", "2b", 0.75, 0.25, 0.5]], "relaxed_in": "r²SCAN", "starting_structure": "a calculated one from the Alexandria database", "slab": {"atoms": 40, "thickness_A": 19.0, "surface_cell": {"a": 4.16, "b": 10.1, "gamma": 90.0}}}, "values": {"surface_energy_J_per_m2": 0.51, "ionisation_energy_eV": 3.06, "electron_affinity_eV": 2.52, "ionisation_energy_hse06_eV": 3.16, "electron_affinity_hse06_eV": 2.25, "gap_at_face_eV": 0.26, "filled_surface_states_above_valence_top_eV": 0.29, "tensile_surface_stress_averaged_over_directions_N_per_m": 0.0, "outer_atoms_move_out_from_slab_middle_A": {"Ca": -0.47}}, "ground_state": {"method": "r²SCAN", "program": "dft", "energy_above_hull_meV_per_atom": 44, "magnetic_order": "none"}, "notes_on_the_results": {"notes": ["The values leave out spin–orbit coupling, which takes the crystal's gap from 0.54 to 0.37 eV, and can move both band edges.", "Another cut of this face gives 0.54 J/m².", "The remaining notes are on the crystal's structure and ground state.", "Without spin–orbit coupling, a narrow gap in r²SCAN of a compound of Sb, Te, Hg or Tl can be too wide as well as too narrow."]}, "run_times": {"this_property": ["The learned potential PET-OMat, first guess at the structure, which DFT may not use (8 atoms): 8 s on 4 vCPUs (Intel Xeon).", "The learned potential PET-OMat, screening and relaxations of candidate slabs, 3 runs (at most 128 atoms): from 40 s (1 face) to 3.8 min (12 faces) on 16 vCPUs (AMD EPYC), summing to 5.2 min.", "r²SCAN relaxation in a fixed cell, 8 runs (cell with vacuum): from 13 s (24 atoms, 18 k-points, 6 steps) to 47 s (40 atoms, 18 k-points, 6 steps) on 16 vCPUs, summing to 4.4 min.", "r²SCAN single point, 8 runs (cell with vacuum): from 9 s (24 atoms, 21 k-points) to 49 s (40 atoms, 21 k-points) on 16 vCPUs, summing to 3.1 min.", "r²SCAN single point, 7 runs: from 12 s (8 atoms, 189 k-points) to 49 s (32 atoms, 8 k-points, cell with vacuum) on 4 vCPUs (Intel Xeon), summing to 2.9 min.", "r²SCAN single point with band energies, 4 runs (bands at 21 k-points, cell with vacuum): from 61 s (40 atoms, 21 k-points) to 1.7 min (40 atoms, 28 k-points) on 16 vCPUs (Intel Xeon), summing to 4.8 min.", "r²SCAN single point with band energies, 2 runs (8 atoms, bands at 1 k-point): 6 s (147 k-points) and 7 s (128 k-points) on 4 vCPUs (Intel Xeon).", "HSE06 single point with band energies (8 atoms, 147 k-points, bands at 1 k-point): 29 s on 16 vCPUs (Intel Xeon).", "HSE06 single point, 4 runs (8 k-points, cell with vacuum): from 30 s (24 atoms) to 3.1 min (32 atoms) on 16 vCPUs, summing to 6.2 min.", "Together these used 6.7 vCPU-hours.", "These runs were for 4 cuts of its faces together."]}}